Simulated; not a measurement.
{"material": "amorphous Zn₆₁Sn₃₂Al₇ oxide", "nominal_atomic_percent": {"Al": 2.97, "O": 57.54, "Sn": 13.59, "Zn": 25.9}, "how_its_cells_were_made": "The learned potential PET-MAD-S 1.6 cooled 6 melts of about 100 atoms (starting temperature 3300 to 3600 K) at 72 to 79 K/ps, with its pressure corrected to DFT's, to 45% of their starting temperature, and then to 300 K in a few ps. VASP, in r²SCAN+rVV10 without spin, then relaxed each glass's atoms and volume at 0 K. Springs kept the hot anions from pairing. So fast a quench leaves more disorder than a real glass has, and the composition may really crystallise or unmix.", "cell": "Number 3 of 6. One cell's values scatter about the glass's.", "atoms_in_the_cell": {"Al": 2, "O": 57, "Sn": 14, "Zn": 26}, "structure": {"method": "A learned potential's quench, last relaxed in r²SCAN+rVV10 by our DFT code.", "cubic_cell_side_angstrom": 10.564, "positions_angstrom": {"Al": [[2.93, 3.55, 6.48], [0.17, 0.88, 3.04]], "O": [[7.9, 3.6, 8.94], [8.39, 5.64, 10.54], [7.77, 9.27, 7.47], [3.2, 7.3, 7.67], [2.62, 0.95, 9.01], [0.15, 10.28, 10.01], [0.13, 5.72, 5.33], [4.75, 6.24, 3.09], [2.44, 7.91, 4.87], [0.29, 7.47, 0.18], [4.1, 2.21, 6.15], [5.46, 1.82, 8.7], [8.14, 8.93, 10.37], [4.81, 9.72, 7.64], [7.22, 9.54, 4.63], [0.33, 8.15, 7.89], [2.06, 9.96, 6.73], [2.31, 5.41, 2.52], [4.99, 9.27, 2.67], [9.23, 0.81, 4.15], [0.64, 2.63, 3.36], [2.86, 5.98, 10.42], [7.55, 6.45, 5.0], [2.69, 2.92, 0.3], [9.75, 8.7, 5.06], [6.31, 1.88, 3.86], [0.17, 4.38, 1.16], [5.24, 7.58, 5.63], [5.66, 4.48, 10.03], [9.68, 1.64, 1.66], [7.44, 7.96, 2.31], [1.49, 0.25, 4.05], [8.46, 6.51, 7.8], [7.39, 3.26, 1.44], [9.25, 3.71, 6.5], [5.82, 6.91, 8.27], [10.0, 0.61, 6.99], [10.29, 9.78, 2.1], [0.63, 5.35, 8.66], [5.21, 10.12, 10.23], [3.45, 4.99, 5.72], [7.94, 1.1, 9.56], [9.63, 6.45, 2.52], [2.48, 8.77, 9.77], [10.37, 2.65, 9.21], [1.45, 2.75, 5.99], [3.0, 3.77, 8.19], [4.02, 10.33, 4.86], [5.21, 1.92, 0.95], [2.43, 0.2, 1.45], [2.34, 8.04, 2.06], [7.5, 0.15, 1.8], [8.59, 3.85, 3.8], [6.29, 4.57, 6.9], [5.22, 7.53, 0.33], [3.38, 2.85, 3.16], [7.45, 1.42, 6.74]], "Sn": [[3.7, 0.96, 0.12], [1.82, 3.49, 2.03], [7.06, 5.47, 8.89], [3.78, 6.75, 1.47], [9.37, 6.83, 4.41], [6.23, 9.13, 1.11], [8.07, 2.05, 2.94], [9.05, 0.17, 0.4], [3.74, 8.79, 6.2], [8.48, 10.37, 5.91], [1.65, 7.01, 9.02], [6.58, 2.66, 10.21], [8.99, 2.23, 7.86], [1.26, 9.21, 0.8]], "Zn": [[6.93, 7.62, 6.69], [8.77, 7.33, 0.85], [5.17, 2.82, 2.65], [1.65, 2.73, 9.05], [0.9, 8.38, 6.0], [3.78, 4.4, 9.76], [6.07, 7.5, 3.8], [4.51, 8.28, 9.13], [3.12, 1.5, 4.48], [10.54, 3.65, 4.93], [2.93, 9.44, 3.37], [1.3, 10.01, 8.49], [5.87, 2.68, 6.9], [1.05, 0.87, 5.89], [6.48, 10.55, 8.46], [8.82, 4.64, 1.86], [3.07, 6.1, 4.27], [7.63, 4.47, 5.48], [4.69, 5.94, 6.84], [3.9, 0.9, 7.56], [10.02, 5.45, 7.18], [0.8, 6.25, 1.61], [8.55, 9.42, 3.13], [5.71, 0.01, 3.99], [9.06, 8.26, 8.61], [9.97, 4.46, 9.92]]}}, "density": {"method": "The volume that VASP's r²SCAN+rVV10 gave after the learned potential's quench.", "known_error": "It was 4% from the measured density (root mean square) in 45 oxide glasses and dense films.", "g_per_cm3": 6.09}, "thermal_conductivity": {"method": "Calculated by the harmonic theory of Allen and Feldman, in r²SCAN+rVV10 without spin, by our plane-wave PAW DFT code. That relaxed the cell's atoms again at its volume, to 0.003 eV/Å, and found its force constants by perturbation theory, at 500 eV and Γ. They were interpolated to 4×4×4 wavevectors, with the long-ranged forces of the Born charges. A mode's diffusivity sums its couplings to the others by the heat flux, and we gave that sum's delta function a Gaussian's standard deviation of 1 meV, which is four spacings of the lower half of the modes. The modes have Bose–Einstein statistics, and the structure is frozen at every temperature. Anharmonicity, the long free paths of sound waves, any electrons' heat and a film's interfaces are left out.", "known_error": "It usually reads low, and it failed its check on films. For about 55 bulk oxide glasses at room temperature, it gave a median 0.8 of the measured value, and 0.65 to 1.1 for eight in ten. About a quarter of those were measured as diffusivities, which we multiplied by our own heat capacities. For 19 oxide and nitride films the median was 0.8 too, but that range was 0.5 to 1.6, and it predicted the changes between one laboratory's films no better than assuming none. In–Zn and In–Ga–Zn oxides read 0.45 to 0.75, and no oxide of Hf or Zr could be checked. Other temperatures are nearly unchecked, and the cold values can be much lower still, as Si₃N₄'s was at 100 K.", "at_300_k_w_per_m_k": 0.824, "along_x_y_and_z_at_300_k_w_per_m_k": [0.812, 0.779, 0.881], "by_temperature_w_per_m_k": {"100 K": 0.462, "150 K": 0.607, "200 K": 0.707, "250 K": 0.776, "300 K": 0.824, "400 K": 0.881, "500 K": 0.912, "600 K": 0.931}}, "dielectric_response": {"method": "Perturbation theory in r²SCAN+rVV10 by our DFT code, on a shifted 2×2×2 mesh, with the ions' part from the harmonic modes at Γ. One soft mode can dominate that part in a cell.", "known_error": "These weren't themselves checked against measurements. In 356 oxide cells both constants were a median 2% above those of a method in VASP, whose static constant erred by about 25% against measured oxides. That one was 1.6 to 1.8 times too high for five of nine films with much La or Zr, and only 0.4 to 0.6 of the four highest measured constants, those of Nb₂O₅, SrTa₂O₆, LaLuO₃ and a bismuth borate.", "electronic_dielectric_constant": 4.19, "static_dielectric_constant": 13.8, "mean_born_charges_e": {"Al": 2.79, "O": -2.07, "Sn": 3.92, "Zn": 2.21}}, "run_times": ["r²SCAN+rVV10 relaxation, perturbation theory with a field and Allen–Feldman sums in our DFT code (99 atoms): 505 s on 16 vCPUs (AMD EPYC)."]}